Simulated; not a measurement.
{"formula": "YGa3", "space_group": "R-3m", "property": "optical response and colour of a metal", "method": {"name": "r²SCAN", "program": "dft", "known_error": "In our tests on 21 metals, its reflectance near 633 nm missed the measured one by 4 percentage points in the median, but by 19 to 28 in copper, TiN and AuAl₂, and in an earlier test by 38 in VN."}, "notes": ["The spectrum is that of independent particles, without local fields or spin–orbit coupling. The free electrons' damping isn't calculated, but taken as 0.1 eV. The transitions between bands are smeared by 0.1 eV, and their lifetimes, which would smooth peaks and dips, are left out.", "A reflectance is a flat surface's at normal incidence, and the colour is that of its mirror reflection in daylight. They and ε are means over polarisations. The film is free-standing and has that mean ε, and the sunlight is AM1.5G. The sphere is far smaller than the wavelength, and a value for a range is a mean over photon energy.", "The lowest plasmon is taken as the first energy at which ε₁ rises through zero with an ε₂ under 2, or under 5 if that zero is sharp. The strongest peak of energy loss can lie far higher. Over 8 eV ε₁ often grazes zero, so the plasmon can be many eV wide, and another zero could have counted. Its energy hasn't been tested against measurement."], "caution": "The crystal's structure or ground state is in some doubt; see the notes after the results.", "values": {"unscreened_plasma_energy_of_free_electrons_eV": 3.79, "least_unscreened_plasma_energy_over_polarisations_eV": 3.42, "polarisation_of_plasmon_and_onset": "along c", "lowest_plasmon_eV": 14.18, "interband_onset_eV": null, "reflectance_percent": {"450 nm": 66, "550 nm": 68, "633 nm": 69, "650 nm": 69}, "permittivity_at_633_nm": {"ε1": -14, "ε2": 33}, "interband_ε2": {"0.5 eV": 109, "0.75 eV": 74, "1 eV": 47, "1.25 eV": 54, "1.5 eV": 51, "2 eV": 31, "3 eV": 16, "5 eV": 7.8}, "plasmonic_quality_−ε1/ε2_at_633_nm": 0.43, "colour_CIELAB": {"L*": 86, "a*": 0, "b*": 2, "C*": 2}, "sunlight_absorbed_by_an_opaque_piece_percent": 31, "daylight_through_a_10_nm_film_percent": 14, "width_of_hyperbolic_range_eV": 0.0, "absorption_of_a_small_sphere_in_water_um2_per_um3": {"400 to 700 nm": 11, "700 to 1350 nm": 2.9}, "mean_interband_ε2_from_800_to_2500_nm": 62}, "structure": {"cell": {"a": 6.216, "c": 27.429}, "sites": [["Y", "6c", 0, 0, 0.1319], ["Y", "6c", 0, 0, 0.2877], ["Ga", "18h", 0.1399, 0.8601, 0.4565], ["Ga", "18h", 0.1601, 0.8399, 0.0415]], "relaxed_in": "r²SCAN", "starting_structure": "a guess, made by putting other elements into another crystal's structure, and relaxing or resizing it with learned potentials"}, "ground_state": {"method": "r²SCAN", "program": "dft", "energy_above_hull_meV_per_atom": 22, "magnetic_order": "none"}, "notes_on_the_results": {"notes": ["The free electrons' plasma energy is 3.79 eV (3.4 across c and 4.4 along c). The plasmon is given for light polarised along c, where the crystal conducts best. That polarisation's ε₁ first rises through zero at 1.10 eV, but with an ε₂ of 49 that is too damped to count as a plasmon. The lowest zero that is sharp, or has little loss, is the plasmon at 14.18 eV.", "For light polarised along c, the ε₂ of the transitions between bands is already over 1 at 0.3 eV, the lowest energy that is looked at, so no onset is given. A clear window, in which it stays under 1 just above the plasmon, is looked for only where the plasmon lies under 5 eV.", "At 633 nm, depending on the polarisation, it reflects 68% across c and 73% along c, a contrast of 5 points.", "The absorption of a small sphere of it in water has no strong, clear peak between 0.5 and 5 eV, but rises to 66 μm² per μm³ by 5 eV. The sphere's plasmon needs ε₁ near −3.5 and a small ε₂.", "The remaining notes are on the crystal's structure and ground state.", "Another structure of this formula, one from the Materials Project in space group P6_3/mmc, lies 14 meV per atom below the crystal."]}, "run_times": {"this_property": ["r²SCAN single point with independent-particle optics (16 atoms, 196 k-points, 211 bands, k·p interpolation between the k-points): 4.0 min on 4 vCPUs (AMD EPYC)."]}}